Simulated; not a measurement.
{"formula": "Cs2HoTmO4", "space_group": "P-3m1", "property": "relaxed structure and formation energy", "method": {"name": "r²SCAN", "program": "our DFT code", "known_error": "On compounds of trivalent lanthanides with 4f in the core in our tests, it missed measured volumes by 1.5% and five formation enthalpies by 0.1 eV per atom on average. Its competing phases and elements may have used any of our builds. Put on one zero, their energies agreed within 0.13 meV per atom in nine of ten, but about one magnetic run in fifty ended in another state."}, "notes": ["A learned potential took the relaxation's first steps, and DFT finished it. No distortion of lower symmetry was looked for, except any that an order of spins or orbitals brings, so the crystal may be unstable against one.", "The hull is built from a list of measured and predicted phases of these elements, in the same method. Most of those were relaxed by a learned potential and then loosely by DFT, which in a few left the potential's cell as it was.", "A label such as O1 counts that element's sites, in the structure's order.", "The formation energy is relative to bcc Cs, hcp Ho (taken without spin, though weak 5d moments would lower that metal by about 20 meV per atom in r²SCAN with 4f frozen), hcp Tm (taken without spin, though weak 5d moments would lower that metal by about 25 meV per atom in r²SCAN with 4f frozen) and O₂ molecules.", "Our list of phases has no other structure of this formula, so none was compared.", "Ho and Tm are calculated as trivalent, with their 4f electrons held in the core, so those moments and levels are left out. Their PAW files are pslibrary's, regenerated with an added f projector that was set by agreement with VASP.", "Holding 4f in the core leaves false steps in formation energy from one lanthanide to the next. In our tests against measurement, and relative to La₂O₃, the sesquioxides in plain r²SCAN are bound too weakly by 0.4 eV for each Pr, 0.25 for Nd and 0.1 for Sm, and too strongly by up to 0.1 for Tb to Er and 0.2 for Tm. Gd's and Lu's, with 4f in the valence, are 0.15 and 0.2 too weak on that scale. The steps are smaller in alloys. The energy above the hull mostly cancels these steps. A frozen 4f shell overstates the lanthanides' contraction. In our r²SCAN tests against measured cells, insulators' volumes were typically 2% too large with Pr or Nd and 1 to 2% too small with Dy to Tm, against 0.5% too large with Y, La or Lu. Tm's empty 4f level may really lie below the conduction band, and narrow the gap.", "The gap in r²SCAN is usually too narrow, unless a real 4f level lies inside it."], "values": {"formation_energy_eV_per_atom": -2.94, "energy_above_hull_meV_per_atom": 1, "band_gap_eV": 3.28, "gap_is_direct": false, "least_direct_gap_eV": 3.55, "density_g_per_cm3": 7.67, "volume_Å3_per_atom": 17.96, "magnetic_order_without_4f_moments": "none", "dimensions_of_bonding": 3, "is_polar": false, "nearest_neighbours_Å": {"Tm–O": 2.29, "Ho–O": 2.31, "Cs–O": 3.05}, "neighbours": {"Cs": "6 O (3 at 3.05 and 3 at 3.06 Å) [distorted CsO₆ trigonal prism]", "Ho": "6 O at 2.31 Å [HoO₆ octahedron, angles 82 to 98°]", "Tm": "6 O at 2.29 Å [TmO₆ octahedron, angles 81 to 99°]", "O1": "3 Tm at 2.29 Å and 3 Cs at 3.06 Å", "O2": "3 Ho at 2.31 Å and 3 Cs at 3.05 Å"}, "shortest_distances_of_other_pairs_Å": {"Cs–Cs": 3.49, "Ho–Ho": 3.49, "Tm–Tm": 3.49, "Cs–Tm": 3.95, "Cs–Ho": 3.97}, "lowest_mixture_of_other_formulas": [{"formula": "CsHoO2", "space_group": "P6_3/mmc", "share_of_atoms": 0.5, "formation_energy_eV_per_atom": -2.926, "structure_is_from": "the Materials Project"}, {"formula": "CsTmO2", "space_group": "P6_3/mmc", "share_of_atoms": 0.5, "formation_energy_eV_per_atom": -2.956, "structure_is_from": "the Materials Project"}], "energy_above_that_mixture_meV_per_atom": 1}, "structure": {"cell": {"a": 3.491, "c": 13.617}, "sites": [["Cs", "2d", "1/3", "2/3", 0.2509], ["Ho", "1a", 0, 0, 0], ["Tm", "1b", 0, 0, 0.5], ["O", "2d", "1/3", "2/3", 0.5803], ["O", "2d", "1/3", "2/3", 0.9177]], "relaxed_in": "r²SCAN", "before_relaxation": {"source": "a calculated one from the Open Quantum Materials Database", "space_group": "P-3m1", "cell": {"a": 3.496, "c": 13.552}, "sites": [["Cs", "2d", "1/3", "2/3", 0.2502], ["Ho", "1a", 0, 0, 0], ["Tm", "1b", 0, 0, 0.5], ["O", "2d", "1/3", "2/3", 0.5814], ["O", "2d", "1/3", "2/3", 0.9166]]}}, "notes_on_the_results": {"notes": ["Through its 6 O, Ho shares edges with 6 Ho. Through its 6 O, Tm shares edges with 6 Tm. That count leaves out Cs.", "No moments survive from a start with parallel spins.", "The band gap is indirect, from Γ to M. The least direct gap lies at M."]}, "run_times": {"relaxation_and_ground_state": ["The learned potential PET-OMat, first guess at the structure, which DFT may not use (8 atoms): 16 s on 4 vCPUs (AMD EPYC).", "Our DFT code, r²SCAN single point, 2 runs (8 atoms): 13 s (98 k-points, spin-polarised) and 13 s (324 k-points) on 4 vCPUs (Intel Xeon).", "Our DFT code, r²SCAN relaxation (8 atoms, 98 k-points, 6 steps): 21 s on 4 vCPUs (Intel Xeon).", "Our DFT code, r²SCAN single point with band energies, 2 runs (8 atoms, 98 k-points): 9 s (bands at 11 k-points) and 15 s (bands at 68 k-points) on 4 vCPUs (Intel Xeon).", "Together these used 5.8 vCPU-minutes."]}}